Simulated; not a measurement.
{"formula": "Ti2Cu2Zn", "space_group": "Cmmm", "property": "optical response and colour of a metal", "method": {"name": "r²SCAN", "program": "dft", "known_error": "In our tests on 21 metals, its reflectance near 633 nm missed the measured one by 4 percentage points in the median, but by 19 to 28 in copper, TiN and AuAl₂, and in an earlier test by 38 in VN."}, "notes": ["The spectrum is that of independent particles, without local fields or spin–orbit coupling. The free electrons' damping isn't calculated, but taken as 0.1 eV. The transitions between bands are smeared by 0.1 eV, and their lifetimes, which would smooth peaks and dips, are left out.", "A reflectance is a flat surface's at normal incidence, and the colour is that of its mirror reflection in daylight. They and ε are means over polarisations. The film is free-standing and has that mean ε, and the sunlight is AM1.5G. The sphere is far smaller than the wavelength, and a value for a range is a mean over photon energy.", "r²SCAN puts the filled d bands of Cu too high, so any transitions from them begin too low, in a true metal by some tenths of an eV.", "The lowest plasmon is taken as the first energy at which ε₁ rises through zero with an ε₂ under 2, or under 5 if that zero is sharp. The strongest peak of energy loss can lie far higher. Over 8 eV ε₁ often grazes zero, so the plasmon can be many eV wide, and another zero could have counted. Its energy hasn't been tested against measurement."], "structure": {"cell": {"a": 4.199, "b": 12.736, "c": 2.586}, "sites": [["Ti", "4i", 0, 0.1152, 0], ["Cu", "4j", 0, 0.3008, 0.5], ["Zn", "2c", 0.5, 0, 0.5]], "relaxed_in": "r²SCAN", "starting_structure": "a calculated one from the Alexandria database"}, "values": {"unscreened_plasma_energy_of_free_electrons_eV": 4.73, "least_unscreened_plasma_energy_over_polarisations_eV": 2.88, "polarisation_of_plasmon_and_onset": "along c", "lowest_plasmon_eV": 14.39, "interband_onset_eV": null, "reflectance_percent": {"450 nm": 54, "550 nm": 58, "633 nm": 60, "650 nm": 60}, "permittivity_at_633_nm": {"ε1": -6.4, "ε2": 20}, "interband_ε2": {"0.5 eV": 47, "0.75 eV": 44, "1 eV": 41, "1.25 eV": 32, "1.5 eV": 29, "2 eV": 19, "3 eV": 12, "5 eV": 10}, "plasmonic_quality_−ε1/ε2_at_633_nm": 0.31, "colour_CIELAB": {"L*": 81, "a*": 0, "b*": 4, "C*": 4}, "sunlight_absorbed_by_an_opaque_piece_percent": 39, "daylight_through_a_10_nm_film_percent": 23, "width_of_hyperbolic_range_eV": 0.0, "absorption_of_a_small_sphere_in_water_um2_per_um3": {"400 to 700 nm": 16, "700 to 1350 nm": 4.7}, "mean_interband_ε2_from_800_to_2500_nm": 39}, "ground_state": {"method": "r²SCAN", "program": "dft", "energy_above_hull_meV_per_atom": 45, "magnetic_order": "none"}, "notes_on_the_results": {"notes": ["The free electrons' plasma energy is 4.73 eV (3.9 along a, 2.9 along b and 6.6 along c). The plasmon is given for light polarised along c, where the crystal conducts best. With the transitions between bands, the lowest plasmon lies at 14.39 eV, where that polarisation's ε₁ rises through zero and ε₂, with the free electrons' part, is 0.78.", "Up to 8 eV, the mean ε₂ of the transitions between bands has a local peak of 11 at 5.2 eV. For light polarised along c, the ε₂ of the transitions between bands is already over 1 at 0.3 eV, the lowest energy that is looked at, so no onset is given. A clear window, in which it stays under 1 just above the plasmon, is looked for only where the plasmon lies under 5 eV.", "At 633 nm, by axis, ε is 0.59 + 18i along a, −0.35 + 20i along b and −19 + 23i along c. Depending on the polarisation, it reflects 51% along a, 54% along b and 74% along c, a contrast of 23 points.", "The absorption of a small sphere of it in water has no strong, clear peak between 0.5 and 5 eV, but rises to 47 μm² per μm³ by 5 eV. The sphere's plasmon needs ε₁ near −3.5 and a small ε₂.", "From 2.92 eV to 5.20 eV, ε₁ is negative for one polarisation and positive for another, and that is the widest of several such stretches. But to count as hyperbolic it has to be larger in size than ε₂ in both, and no such range is 0.05 eV wide. Within that stretch it comes nearest at 4.67 eV, where ε is 2.2 + 7.8i along a, 1.5 + 10i along b and −3.0 + 11i along c."]}, "run_times": {"this_property": ["r²SCAN single point with independent-particle optics (5 atoms, 832 k-points, 416-point k-mesh for the optics, 72 bands, k·p interpolation between the k-points): 58 s on 4 vCPUs (AMD EPYC)."]}}